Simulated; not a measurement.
{"formula": "NaLi2PS4", "space_group": "I-42m", "property": "spin–orbit splittings at the band edges", "method": {"name": "r²SCAN with spin–orbit coupling", "program": "dft", "known_error": "In our tests on 11 semiconductors with no atom heavier than tellurium, r²SCAN's split-off energies were typically 5% under the measured ones (in Carrier and Wei, arXiv:cond-mat/0403409), while its gaps are usually too narrow, and its spin splittings have had only one test against measurement (Sakano et al., arXiv:1205.3005)."}, "notes": ["The bands, and so the gap, were made self-consistent with spin–orbit coupling, with no atom moved.", "Coordinates of k are in the reciprocal axes of the conventional cell.", "The remaining notes are on the crystal's structure and ground state.", "The gap in r²SCAN is typically 20 to 30% too narrow, by our tests."], "structure": {"cell": {"a": 6.263, "c": 8.149}, "sites": [["Na", "2a", 0, 0, 0], ["Li", "4d", 0, 0.5, 0.25], ["P", "2b", 0, 0, 0.5], ["S", "8i", 0.1914, 0.1914, 0.3584]], "relaxed_in": "r²SCAN", "starting_structure": "a calculated one, made by putting other elements into a structure from the Materials Project or the Crystallography Open Database and relaxing it with the learned potential PET-OMat"}, "values": {"r²SCAN_gap_without_the_coupling_eV": 2.85, "r²SCAN_gap_with_the_coupling_eV": 2.84, "valence_top_at": "near k = (0.04, 0, 1)", "conduction_bottom_at": "zone-boundary point k = (0, 0, 1)", "valence_spin_splitting_meV": 11, "valence_spin_splitting_coefficient_α_eV_Å": 0.13, "conduction_spin_splitting_meV": 0, "conduction_spin_splitting_coefficient_α_eV_Å": "under 0.05"}, "ground_state": {"method": "r²SCAN", "program": "dft", "energy_above_hull_meV_per_atom": 0, "magnetic_order": "none"}, "notes_on_the_results": {"notes": ["Without the coupling, the valence edge at the zone-boundary point k = (0, 0, 1) has three levels within 68 meV. With it, the second pair of levels there lies 60 meV lower than the first, and the third 92 meV lower. The closest fit to one threefold level has a split-off energy of 41 meV. That doesn't count as a value, since unrelated levels can fit so small an energy by chance.", "Without the coupling, the conduction edge isn't a threefold level that lies clear of the other bands, so it gets no split-off energy.", "Spins at the valence edge: the band's two branches lie 11 meV apart. The edge lies 0.042 Å⁻¹ from the zone-boundary point k = (0, 0, 1), where time reversal makes them meet, and 2.3 meV higher than the band there. Near that point they part by 2αk, with a linear coefficient α of 0.13 eV Å across [0 0 1] and next to nothing along it. The spins turn the opposite way to k as k goes round the point, in Dresselhaus's pattern. Their component along any one axis makes up at most 50% of their squared length, with each direction of k weighted by its splitting squared. Rashba's pattern makes up 0% of the spins' squared length, with the same weights.", "Spins at the conduction edge: the band's two branches lie within 1 meV of each other. Near the zone-boundary point k = (0, 0, 1) they have no splitting that is linear in k, or one with a coefficient under 0.05 eV Å."]}, "run_times": {"this_property": ["r²SCAN+SOC single point with band energies (8 atoms, 75 k-points, with a search for the band edges over many further k-points): 9 s on 16 vCPUs (AMD EPYC)."]}}